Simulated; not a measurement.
{"formula": "C8H16N6NiO4", "space_group": "P2_1/c", "property": "refractive index and optical absorption", "method": {"name": "r²SCAN+rVV10 by independent particles, moved to HSE06's gap, without excitons, local fields, phonons or spin–orbit coupling", "program": "dft"}, "notes": ["The onsets rest on HSE06's gap, which is too narrow in such crystals, and leave out excitons, which lower a real edge and so take back much of that error, or reverse it. In our two tests, that gap lay 0.3 and 0.4 eV above the measured edge of absorption.", "Coordinates of k are in the reciprocal axes of the conventional cell.", "The remaining notes are on the crystal's structure and ground state.", "In a crystal of molecules, the gap in r²SCAN+rVV10 was typically 35 to 45% narrower than by G₀W₀ in our tests."], "caution": "Some of these results are doubtful; see the notes after them.", "values": {"refractive_index_at_long_wavelengths": 1.65, "electronic_permittivity": 2.72, "refractive_index_at_589_nm": 1.67, "refractive_index_at_589_nm_by_polarisation": {"at 57° from a": 1.59, "along b": 1.7, "at 17° from c": 1.72}, "birefringence_at_long_wavelengths": 0.121, "birefringence_at_589_nm": 0.126, "abbe_number": 48, "onset_of_direct_absorption_at_1_per_μm_eV": 5.14, "onset_above_band_gap_eV": 0.56, "onset_of_direct_absorption_at_10_per_μm_eV": 6.05, "direct_absorption_at_589_nm_per_μm": 0, "efficiency_of_an_ideal_solar_cell_0.5_μm_thick_by_direct_absorption_percent": 0.0}, "structure": {"cell": {"a": 9.629, "b": 5.939, "c": 13.593, "beta": 130.28}, "sites": [["Ni", "2a", 0, 0, 0], ["C", "4e", 0.1495, 0.1369, 0.6775], ["C", "4e", 0.2382, 0.1429, 0.5573], ["C", "4e", 0.2709, 0.6705, 0.3236], ["C", "4e", 0.4663, 0.6247, 0.1223], ["O", "4e", 0.1588, 0.0285, 0.7696], ["O", "4e", 0.3441, 0.0506, 0.5353], ["N", "4e", 0.0533, 0.1776, 0.1325], ["N", "4e", 0.144, 0.1804, 0.987], ["N", "4e", 0.242, 0.0454, 0.6467], ["H", "4e", 0.0072, 0.1347, 0.1792], ["H", "4e", 0.1624, 0.1437, 0.9231], ["H", "4e", 0.2284, 0.7115, 0.7473], ["H", "4e", 0.2498, 0.7429, 0.3864], ["H", "4e", 0.4137, 0.6265, 0.3785], ["H", "4e", 0.3904, 0.7277, 0.6124], ["H", "4e", 0.4524, 0.1633, 0.4053], ["H", "4e", 0.4469, 0.0649, 0.2784]], "relaxed_in": "r²SCAN+rVV10", "starting_structure": "a measured one from the Crystallography Open Database"}, "ground_state": {"method": "r²SCAN+rVV10", "program": "dft", "energy_above_hull_meV_per_atom": 186, "magnetic_order": "none"}, "notes_on_the_results": {"notes": ["The shift to HSE06's gap, of 2.23 eV, is probably set by d or f levels. It would then be false for the other transitions, and this spectrum far from the real one.", "Every transition is moved up by 2.23 eV, which makes the least direct gap 4.58 eV, as in HSE06. That is also its band gap.", "The transition across r²SCAN+rVV10's least direct gap, at the zone-boundary point k = (0.5, 0, 0), is forbidden or nearly so: its Kane energy 2|p|²/m is under 0.01 eV. The first transition at that point whose mean Kane energy is 1 eV or more lies 1.53 eV higher.", "Direct absorption that is under 1 per μm, but can still matter in a thick piece, begins at the least direct gap of 4.58 eV.", "Some polarisation reaches 1 per μm at 5.13 eV, and each has done so by 5.96 eV. But they don't all reach it at once until 6.74 eV.", "Up to 12 eV, the mean ε₂, smoothed by 0.1 eV, has 6 peaks, of which the lowest in energy and the most prominent are 2.4 at 6.2 eV, 3.9 at 7.9 eV, 2.8 at 9.2 eV and 1.9 at 10.9 eV.", "If this gap lies between the filled and the empty d levels of Ni, HSE06 may overstate it, since in pyrite it sets such levels over 1 eV farther apart than GW does (Zhang and Jiang, 2021, Front. Chem. 9, 747972). The onsets would then be too high, and the index too low.", "The remaining notes are on the crystal's structure and ground state.", "Its volume ends 5% smaller than in the measured structure from which it began. The calculation leaves out thermal and zero-point expansion."], "on_the_method": {"known_error": "In our test on pyrite, in which so large a shift was set by d levels, this method put the edge of absorption over 1 eV too high."}}, "run_times": {"this_property": ["HSE06 single point with band energies (70 atoms, 18 k-points, bands at 7 k-points): 50 s on 32 vCPUs (Intel Xeon).", "r²SCAN+rVV10 single point with independent-particle optics (70 atoms, 32 k-points, 16-point k-mesh for the optics, 284 bands, k·p interpolation between the k-points): 53 s on 16 vCPUs (Intel Xeon).", "r²SCAN+rVV10 single point with independent-particle optics (70 atoms, 32 k-points, 1 k-point for the optics, 98 empty bands): 21 s on 16 vCPUs (AMD EPYC).", "Together these used 46 vCPU-minutes."]}}